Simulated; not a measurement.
{"formula": "ZrO2", "space_group": "P2_1/c", "property": "Raman spectrum", "method": {"name": "harmonic modes at Γ, from force constants, Born charges and Raman tensors by perturbation theory in r²SCAN, with Placzek's formula for a powder's areas at 532 nm and 300 K, off resonance", "program": "The DFT code, with our own scripts for the modes, their symmetries and their areas", "known_error": "In our tests on 40 insulators, half of 110 measured Raman lines were met within 1.4%, and nine in ten within 7%; the line of largest area was the one that is measured strongest in 8 of 10 crystals (whose spectra we took from memory), and no efficiency was set against a measured one."}, "notes": ["Strongest means of largest area. Widths aren't calculated, and a narrow line may stand taller.", "Only a few kinds of bond are examined in naming a mode's motion, so it may also stretch others.", "The remaining notes are on the crystal's structure and ground state.", "The gap in r²SCAN is typically 20 to 30% too narrow, by our tests."], "caution": "The crystal's structure or ground state is in some doubt; see the notes after the results.", "structure": {"cell": {"a": 5.154, "b": 5.226, "c": 5.331, "beta": 99.41}, "sites": [["Zr", "4e", 0.2239, 0.0421, 0.2903], ["O", "4e", 0.0503, 0.7573, 0.0222], ["O", "4e", 0.4311, 0.1671, 0.6554]], "relaxed_in": "r²SCAN", "starting_structure": "a calculated one from the Open Quantum Materials Database"}, "values": {"lines_allowed_by_symmetry": 18, "strongest_line_cm-1": 467, "strongest_line_percent_of_area": 17, "strongest_line_efficiency_1e-9_per_cm_per_sr": 150, "total_efficiency_1e-9_per_cm_per_sr": 890, "lines": [{"frequency_cm-1": 102, "symmetry": "Ag", "area_percent_of_strongest": 48, "kinetic_energy_and_motion": "O 96%"}, {"frequency_cm-1": 171, "symmetry": "Bg", "area_percent_of_strongest": 18, "kinetic_energy_and_motion": "Zr 99%"}, {"frequency_cm-1": 174, "symmetry": "Ag", "area_percent_of_strongest": 32, "kinetic_energy_and_motion": "Zr 98%"}, {"frequency_cm-1": 186, "symmetry": "Ag", "area_percent_of_strongest": 52, "kinetic_energy_and_motion": "Zr 91%"}, {"frequency_cm-1": 221, "symmetry": "Bg", "area_percent_of_strongest": 12, "kinetic_energy_and_motion": "Zr 96%"}, {"frequency_cm-1": 302, "symmetry": "Ag", "area_percent_of_strongest": 31, "kinetic_energy_and_motion": "O 83%, Zr 17%; stretches Zr–O"}, {"frequency_cm-1": 321, "symmetry": "Bg", "area_percent_of_strongest": 1, "kinetic_energy_and_motion": "O 91%"}, {"frequency_cm-1": 328, "symmetry": "Bg", "area_percent_of_strongest": 38, "kinetic_energy_and_motion": "Zr 90%"}, {"frequency_cm-1": 340, "symmetry": "Ag", "area_percent_of_strongest": 32, "kinetic_energy_and_motion": "O 65%, Zr 35%"}, {"frequency_cm-1": 377, "symmetry": "Ag", "area_percent_of_strongest": 12, "kinetic_energy_and_motion": "Zr 52%, O 48%"}, {"frequency_cm-1": 379, "symmetry": "Bg", "area_percent_of_strongest": 44, "kinetic_energy_and_motion": "O 97%"}, {"frequency_cm-1": 467, "symmetry": "Ag", "area_percent_of_strongest": 100, "kinetic_energy_and_motion": "O 99%"}, {"frequency_cm-1": 491, "symmetry": "Bg", "area_percent_of_strongest": 12, "kinetic_energy_and_motion": "O 99%"}, {"frequency_cm-1": 534, "symmetry": "Bg", "area_percent_of_strongest": 19, "kinetic_energy_and_motion": "O 99%; stretches Zr–O"}, {"frequency_cm-1": 545, "symmetry": "Ag", "area_percent_of_strongest": 27, "kinetic_energy_and_motion": "O 100%; stretches Zr–O"}, {"frequency_cm-1": 602, "symmetry": "Bg", "area_percent_of_strongest": 50, "kinetic_energy_and_motion": "O 100%; stretches Zr–O"}, {"frequency_cm-1": 626, "symmetry": "Ag", "area_percent_of_strongest": 62, "kinetic_energy_and_motion": "O 98%; stretches Zr–O"}, {"frequency_cm-1": 748, "symmetry": "Bg", "area_percent_of_strongest": 6, "kinetic_energy_and_motion": "O 99%; stretches Zr–O"}], "optical_modes_by_where_symmetry_allows_them": {"Raman": "9Ag + 9Bg", "infrared": "8Au + 7Bu"}, "mean_electronic_permittivity": 4.85}, "measured": ["Measured on ZrO2 (phase not stated): electronic permittivity 4.8 (refractive index squared).", "Measured on ZrO2 (phase not stated): electronic permittivity 4.8 (from refractive index squared)."], "ground_state": {"method": "r²SCAN", "program": "dft", "energy_above_hull_meV_per_atom": 0, "magnetic_order": "none"}, "notes_on_the_results": {"notes": ["In the vibration at 467 cm⁻¹, with the largest move of an atom taken as 0.1 Å, the first-order changes of length include −0.05 to +0.10 Å for Zr–O (2.05 to 2.27 Å long, and changing most at 2.16).", "For the three strongest lines, the sites with at least 15% of the kinetic energy are: O2 (73%) and O1 (27%) in the Ag line at 467 cm⁻¹; O2 (79%) and O1 (19%) in the Ag line at 626 cm⁻¹; Zr (91%) in the Ag line at 186 cm⁻¹. An element's sites are numbered in the structure's order.", "A separate calculation of its harmonic spectrum, by frozen waves, found no imaginary mode at its own wavevectors.", "The remaining notes are on the crystal's structure and ground state.", "The crystal's relaxation moved far from the starting structure."]}, "run_times": {"this_property": ["r²SCAN DFPT Γ-point phonons, permittivity and Born charges with their ground state (12 atoms, 72 k-points, further k-points of its own for the field's response): 23 s on 16 vCPUs (AMD EPYC).", "r²SCAN DFPT Raman tensors and χ⁽²⁾ with their ground state (12 atoms, 3×3×3 k-mesh, 4×4×4 k-mesh for the density and further k-points of its own for the field's response): 30 s on 16 vCPUs (Intel Xeon).", "Together these used 14 vCPU-minutes."]}}